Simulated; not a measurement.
{"property": "adsorption energy", "adsorbate": "tBuNH2", "adsorbate_name": "tert-butylamine", "adsorbate_formula": "C4H11N", "surface": "bare monoclinic HfO₂(-111)", "series": ["Adsorption of ammonia and the primary amines, RNH2, on bare monoclinic HfO₂(-111), changing the group R", "Adsorption of tBuNH2 on bare oxides, changing the oxide", "Adsorption of tBuNH2 on monoclinic HfO₂(-111), changing how the surface is ended"], "definition": "The energy of the slab with one adsorbate, less those of the relaxed clean slab and the free adsorbate, so that a negative one means binding. It has no zero-point, thermal or spin–orbit term.", "method": "Plane-wave PAW DFT, with a dipole correction and Gaussian smearing of 0.01 eV, extrapolated to none. r²SCAN+rVV10 relaxed the slabs at a cutoff of 570 eV with the Γ point. rev-vdW-DF2, RPBE-D3, HSE06-D3 and ωB97M-V are self-consistent single points on those structures, at 510 eV (570 for ωB97M-V). D3 is the dftd3 library's, with zero damping for RPBE and Becke–Johnson damping for HSE06. The free adsorbate is in a box, at Γ, relaxed from a conformer that the learned potential OrbMol chose. The DFT code's cutoffs are the middle of a smooth edge, and its single points have its search for lower electronic states. The slab's runs have no spin, and that with the adsorbate was tested for a magnetic state.", "slab": "The slab was cut from the bulk crystal, with 3 trilayers, of which the lowest is held. Its back is bare and relaxed. Its cell has 72 O and 36 Hf, and one adsorbate on one side, which is 0.76 per nm².", "search": "The learned potential PET-MAD with D3 and another learned potential proposed poses from 240 starts and 48 further moves. DFT took a few steps in 10 trials, and went on to relax 3. The search was for the whole molecule, and didn't look for its reactions, whose products may lie much lower. Starts were put in contact, so a barrier may lie between the gas and a structure here.", "known_errors": "Against 25 measured energies of small molecules on bare MgO, TiO₂ and ZnO, r²SCAN+rVV10 passed our check. It missed them by 0.12 eV on average (20% of their mean), always binding too strongly, and changes between like cases by 0.08 eV (23%). The other methods' errors in the energies were 9% in rev-vdW-DF2, 17% in RPBE-D3, 24% in HSE06-D3 and 19% in ωB97M-V. In 76 adsorptions of molecules on silicon and, less often, its oxide and nitride, mostly weak ones, the mean differences from our values corrected to CCSD(T) were 8% (0.05 eV) for r²SCAN+rVV10, 10% for rev-vdW-DF2, 12% for ωB97M-V, 15% for RPBE-D3 and 17% for HSE06-D3. In 70 random cases, two searches that were at least as thorough as this one differed by over 0.05 eV in five (by up to 1.2 eV, or about 50%), and in a sixth only one of them found a minimum with the molecule whole. So a lower structure is missed in a few per cent or more. In 25 cases, 1.3 to 2 times the area moved the energy by 0.02 eV on average (1%), and 0.19 at most. In 27 cases on nine crystalline faces, a slab half as thick again moved it by 0.01 eV on average (1%) and 0.08 at most, but on rutile TiO₂(110) the thickness moved it by up to 0.3 eV (12%).", "adsorption_energy_eV": {"r²SCAN+rVV10": -1.76, "rev-vdW-DF2": -1.53, "RPBE-D3": -1.52, "HSE06-D3": -1.81, "ωB97M-V": -1.81}, "agreement": "The 5 functionals agree on the sign. They span 0.29 eV, or 16% of r²SCAN+rVV10's value.", "log10_of_the_desorption_rate_per_s": {"about": "Only an estimate, which takes the binding energy for the barrier. Its prefactor of 1e16 per second is assumed, and could be off by two or three powers of ten. Each 0.1 eV of error in the energy is about another, and r²SCAN+rVV10 mostly binds too strongly, so the true rate is probably higher, and may lie outside the range. A reaction may come first.", "150 °C": {"r²SCAN+rVV10": -5, "range_over_the_functionals": [-6, -2]}, "300 °C": {"r²SCAN+rVV10": 1, "range_over_the_functionals": [0, 3]}}, "in_r²SCAN+rVV10": {"geometry": {"about": "A bond here is a distance within 0.4 Å of the sum of two covalent radii, or 0.3 Å with H.", "binding": "Its N is bonded to 1 Hf of the surface. It donates 1 hydrogen bond.", "bonds_to_the_surface": {"adsorbate N (which had bonds to 1 C and 2 H) to surface Hf (which had bonds to 6 O)": {"ang": [2.36], "bond_index_ICOBI": [0.41]}}, "hydrogen_bonds_ang": [{"adsorbate N–H···O": 2.02}], "height_of_its_lowest_N_over_the_outermost_O_ang": 0.95, "its_most_changed_bonds_free_and_adsorbed_ang": {"C–N": [[1.473, 1.497]], "N–H": [[1.015, 1.032], [1.015, 1.019]]}, "angles_free_and_adsorbed_deg": {"at its bonded N": [[106.1, 109.6, 109.6], [105.6, 106.5, 110.3]]}, "largest_move_in_the_slab_but_for_H_ang": {"O": 0.27}, "shortest_distance_to_its_periodic_images_ang": 7.83}, "parts_of_the_energy_eV": {"straining_the_slab": 0.35, "straining_the_adsorbate": 0.08, "joining_the_two_in_those_shapes": -2.19}, "rVV10's_term_within_the_whole_eV": -0.45, "bader_charges_e": {"net_on_the_adsorbate's_atoms": 0.08, "at_its_closest_bonds_before_and_after": {"adsorbate N (which had bonds to 1 C and 2 H)": [-1.03, -1.16], "surface Hf (which had bonds to 6 O)": [2.69, 2.7]}}, "dipole_of_the_free_adsorbate_debye": 1.21, "shift_of_the_vacuum_level_on_adsorption_eV": -0.79, "structure": {"about": "In Å, from the slab's nearest atom, with z along the outward normal.", "cell_ang": [[11.87, 0.0, 0.0], [-4.945, 11.033, 0.0], [0.0, 0.0, 30.0]], "adsorbate": ["C 2.00 4.42 2.28", "C 0.96 3.32 2.10", "C 0.89 2.43 3.34", "C -0.41 3.94 1.82", "N 1.40 2.48 0.94", "H 3.00 3.99 2.45", "H 2.04 5.08 1.41", "H 1.75 5.04 3.14", "H 0.60 3.02 4.21", "H 0.16 1.63 3.20", "H 1.86 1.97 3.54", "H -0.32 4.74 1.08", "H -0.79 4.41 2.73", "H -1.14 3.18 1.52", "H 0.81 1.63 0.87", "H 2.33 2.14 1.16"], "nearest_atoms_of_the_slab": ["O 0.00 0.00 0.00", "O 3.65 2.54 -0.62", "Hf 1.65 2.98 -1.35", "O 0.51 4.76 -1.16", "O -0.35 2.42 -1.22", "O -2.70 2.65 -0.45", "Hf -1.50 4.18 -1.21", "O 3.58 6.34 -0.46", "O -2.09 6.28 -0.56", "O 0.64 7.23 -0.01", "Hf -1.56 0.77 -0.96", "O 2.07 0.99 -1.93", "Hf 1.72 6.42 -1.46", "Hf 4.14 0.52 -1.19", "Hf 1.07 -0.92 -1.43", "O 2.92 -1.01 -0.44", "Hf 4.74 4.45 -0.93", "O 2.85 4.53 -2.13"]}}, "orbital_levels_from_the_vacuum_eV": {"about": "A thin slab's edges differ from a thick crystal's, and may be those of either face. An empty level within 1.2 eV of the vacuum is left out.", "r²SCAN+rVV10": {"clean_slab_over_the_whole_zone": {"highest_filled": -6.84, "lowest_empty": -2.36}, "free_adsorbate": {"highest_filled": -5.71}, "clean_slab_on_the_mesh": {"highest_filled": -6.86, "lowest_empty": -2.3}, "with_the_adsorbate_on_the_mesh": {"highest_filled": -6.07, "lowest_empty": -1.53, "shares_of_those_on_the_adsorbate": [0.0, 0.02]}}, "HSE06": {"clean_slab_over_the_whole_zone": {"highest_filled": -7.52, "lowest_empty": -1.91}, "free_adsorbate": {"highest_filled": -6.51}, "with_the_adsorbate_on_the_mesh": {"highest_filled": -6.76, "shares_of_those_on_the_adsorbate": [0.0]}}}, "runs_below": "They are those on the slab with its adsorbate, and any that ran out of memory. The references' had like inputs, and are left out with their warnings. The first steps were stopped after six on purpose, which the DFT code can call a failure.", "run_times": ["relaxations with a learned potential, and not DFT (124 atoms): 44 s on one shared H100.", "search for poses with the learned potential PET-MAD-S 1.6.0 and D3 (124 atoms): 1,238 s on 16 vCPUs (AMD EPYC).", "r²SCAN+rVV10 first steps from several poses in the DFT code, 3 runs (124 atoms): 667 to 719 s each on 8 vCPUs (AMD EPYC, Intel Xeon).", "r²SCAN+rVV10 relaxation, 3 runs (124 atoms): 53 to 496 s each on 8 vCPUs (AMD EPYC).", "run in the DFT code that needed more memory, 3 runs: 271 to 1,151 s each on 8 vCPUs (AMD EPYC, Intel Xeon).", "r²SCAN+rVV10 single point, 2 runs (124 atoms): 171 to 407 s each on 16 vCPUs (AMD EPYC, Intel Xeon).", "rev-vdW-DF2 and RPBE single points (124 atoms): 71 s on 8 vCPUs (AMD EPYC).", "HSE06 single point (124 atoms): 786 s on 8 vCPUs (AMD EPYC).", "ωB97M-V single point (124 atoms): 2,007 s on 16 vCPUs (AMD EPYC)."]}